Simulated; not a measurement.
{"formula": "In2AlCrTe6", "space_group": "C2/c", "property": "refractive index and optical absorption", "method": {"name": "r²SCAN+rVV10 by independent particles, moved to HSE06's gap, without excitons, local fields, phonons or spin–orbit coupling", "program": "dft", "known_error": "We have no test on magnets, and in our tests on 54 other crystals with direct gaps over 1.2 eV, it missed the refractive index measured below the gap by 3% on average."}, "notes": ["In a magnet one shift for all transitions is crude, and those within an ion's own shell, which colour many such crystals, are missing. If p, d or f levels of Te form a band edge, spin–orbit coupling mixes them, which can brighten a weak or forbidden transition, though not one that parity forbids, and can shrink the spread between polarisations.", "HSE06 can open a false gap in a magnetic chalcogenide, pnictide or intermetallic compound of V, Cr, Fe, Co or Ni that is really a metal, or make a real gap far too wide: in one of our tests three times the measured one.", "The onsets share the error of HSE06's gap. In our tests on 44 magnetic insulators of 3d metals, HSE06 missed the measured gap, mostly an edge of absorption, by 0.7 eV on average, and was usually too wide.", "The remaining notes are on the crystal's structure and ground state.", "r²SCAN+rVV10 can choose the wrong magnetic order, or give one to a crystal that really has none."], "caution": "The crystal's structure or ground state is in some doubt; see the notes after the results.", "values": {"refractive_index_at_long_wavelengths": 3.6, "electronic_permittivity": 13.0, "refractive_index_at_589_nm": 3.86, "refractive_index_at_589_nm_by_polarisation": {"nearly perpendicular to the bc plane": 3.53, "at 9° from c": 3.93, "along b": 4.12}, "birefringence_at_long_wavelengths": 0.294, "birefringence_at_589_nm": 0.591, "abbe_number": null, "onset_of_direct_absorption_at_1_per_μm_eV": 0.86, "onset_above_band_gap_eV": 0.23, "onset_of_direct_absorption_at_10_per_μm_eV": 1.39, "direct_absorption_at_589_nm_per_μm": 26, "efficiency_of_an_ideal_solar_cell_0.5_μm_thick_by_direct_absorption_percent": 17.3}, "structure": {"cell": {"a": 13.636, "b": 12.522, "c": 7.263, "beta": 99.56}, "sites": [["In", "8f", 0.1761, 0.095, 0.2822], ["Al", "4e", 0, 0.7468, 0.25], ["Cr", "4e", 0, 0.4167, 0.25], ["Te", "8f", 0.1071, 0.4185, 0.6125], ["Te", "8f", 0.1221, 0.2816, 0.0869], ["Te", "8f", 0.1312, 0.1071, 0.6389]], "relaxed_in": "r²SCAN+rVV10", "starting_structure": "a calculated one from the Alexandria database"}, "ground_state": {"method": "r²SCAN+rVV10", "program": "dft", "energy_above_hull_meV_per_atom": 83, "magnetic_order": "antiferromagnetic"}, "notes_on_the_results": {"notes": ["Every transition is moved up by 0.36 eV, which makes the least direct gap 0.76 eV, as in HSE06. The band gap in HSE06 is 0.62 eV, and without phonons nothing is absorbed between the two.", "The transition across r²SCAN+rVV10's least direct gap is forbidden or nearly so: its Kane energy 2|p|²/m is under 0.01 eV. The first transition at that point whose mean Kane energy is 1 eV or more lies 1.36 eV higher.", "Some polarisation reaches 1 per μm at 0.79 eV, and at 0.94 eV all of them do, a spread of 0.15 eV. The first polarisation lies at 38° from a and the last at 25° from c, 86° apart.", "Up to 8 eV, the mean ε₂, smoothed by 0.1 eV, has a peak of 11 at 4.0 eV.", "Light of 589 nm lies above the direct gap, so the index there is the real part of a complex one, which we haven't tested and which can change fast with the wavelength. The mean index doesn't rise from 656 nm to 486, where it is 4.02 and 3.53, so it has no Abbe number.", "Sunlight (AM1.5G) offers 61.5 mA/cm² above the band gap of 0.62 eV, of which a film 500 nm thick on a mirror, with no reflection at its front, absorbs 53.9 by direct transitions. With only the radiative loss of a perfect absorber with that gap, a film's efficiency would be 17.3%.", "The remaining notes are on the crystal's structure and ground state.", "The ground state's band edges weren't searched for again with spin–orbit coupling, so its gap with that may be too wide.", "Calculated moments can open a gap as narrow as this crystal's in one that is really a metal, as r²SCAN's do in TaSe₂, though a real gap may also be wider."]}, "run_times": {"this_property": ["HSE06 single point with band energies, 3 runs (40 atoms, 4 k-points, spin-polarised): from 86 s (bands at 3 k-points) to 2.4 min (bands at 9 k-points) on 32 vCPUs, summing to 5.5 min.", "PBEsol+U single point, 6 runs (40 atoms, 2 k-points, spin-polarised): 15 to 21 s each on 4 vCPUs (Intel Xeon), summing to 1.9 min.", "PBEsol+U search for the lowest filling of the orbitals (40 atoms, 2 k-points, spin-polarised, light settings): 3.2 min on 16 vCPUs (AMD EPYC).", "r²SCAN+rVV10 single point with independent-particle optics (40 atoms, 32 k-points, 510 bands, k·p interpolation between the k-points, spin-polarised): 7.3 min on 16 vCPUs (Intel Xeon).", "r²SCAN+rVV10 single point with independent-particle optics (40 atoms, 32 k-points, 1 k-point for the optics, 72 empty bands, spin-polarised): 2.3 min on 16 vCPUs (AMD EPYC).", "Together these used 6.5 vCPU-hours."]}}